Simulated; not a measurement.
{"formula": "BaGdCl5", "space_group": "C2/c", "property": "relaxed structure and formation energy", "method": {"name": "r²SCAN+rVV10", "program": "dft", "known_error": "On compounds with a large volume per atom in our tests, it missed measured formation enthalpies by 0.06 eV per atom and volumes by 1.7% on average. Its competing phases and elements may have used any of our builds. Put on one zero, their energies agreed within 0.13 meV per atom in nine of ten, but about one magnetic run in fifty ended in another state."}, "notes": ["A learned potential took the relaxation's first steps, and DFT finished it. No distortion of lower symmetry was looked for, except any that an order of spins or orbitals brings, so the crystal may be unstable against one.", "The hull is built from a list of measured and predicted phases of these elements, in the same method. Most of those were relaxed by a learned potential and then loosely by DFT, which in a few left the potential's cell as it was.", "A label such as Cl1 counts that element's sites, in the structure's order.", "The formation energy is relative to bcc Ba, ferromagnetic hcp Gd and Cl₂ molecules.", "Our list of phases has no other structure of this formula, so none was compared.", "The gap of a halide in r²SCAN+rVV10 is typically 25 to 35% too narrow, by our tests.", "r²SCAN+rVV10 can choose the wrong magnetic order, or give one to a crystal that really has none."], "caution": "Some of these results are doubtful; see the notes after them.", "structure": {"cell": {"a": 5.503, "b": 19.169, "c": 6.802, "beta": 92.89}, "sites": [["Ba", "4e", 0, 0.1721, 0.25], ["Gd", "4e", 0, 0.4224, 0.25], ["Cl", "4e", 0, 0.8711, 0.25], ["Cl", "8f", 0.0074, 0.3108, 0.9959], ["Cl", "8f", 0.2453, 0.4678, 0.598]], "relaxed_in": "r²SCAN+rVV10", "before_relaxation": {"source": "a calculated one from the Materials Project", "space_group": "C2/c", "cell": {"a": 5.543, "b": 19.361, "c": 6.873, "beta": 93.07}, "sites": [["Ba", "4e", 0, 0.1723, 0.25], ["Gd", "4e", 0, 0.4232, 0.25], ["Cl", "4e", 0, 0.873, 0.25], ["Cl", "8f", 0.0077, 0.3115, 0.9981], ["Cl", "8f", 0.2432, 0.4678, 0.5974]]}}, "values": {"formation_energy_eV_per_atom": -2.851, "energy_above_hull_meV_per_atom": 0, "cohesive_energy_eV_per_atom": 4.72, "band_gap_eV": 3.38, "gap_is_direct": false, "least_direct_gap_eV": 3.46, "density_g_per_cm3": 4.37, "volume_Å3_per_atom": 25.59, "magnetic_order": "ferromagnetic", "kind_of_order_is_decided_in_this_method": false, "net_moment_μB_per_formula_unit": 7.0, "dimensions_of_bonding": 3, "is_polar": false, "nearest_neighbours_Å": {"Gd–Cl": 2.73, "Ba–Cl": 3.17}, "neighbours": {"Ba": "10 Cl at 3.17 to 3.50 Å", "Gd": "8 Cl at 2.73 to 2.92 Å [GdCl₈ square antiprism]", "Cl1": "2 Gd at 2.92 Å (141° apart) and 2 Ba at 3.50 Å", "Cl2": "1 Gd at 2.75 Å and 3 Ba (1 at 3.17, 1 at 3.20 and 1 at 3.27 Å)", "Cl3": "2 Gd at 2.73 and 2.80 Å (109° apart) and 1 Ba at 3.17 Å"}, "lowest_mixture_of_other_formulas": [{"formula": "Ba2GdCl7", "space_group": "P2_1/c", "share_of_atoms": 0.714, "formation_energy_eV_per_atom": -2.908, "structure_is_from": "the Materials Project"}, {"formula": "GdCl3", "space_group": "P6_3/m", "share_of_atoms": 0.286, "formation_energy_eV_per_atom": -2.69, "structure_is_from": "the Materials Project"}], "energy_above_that_mixture_meV_per_atom": -6}, "notes_on_the_results": {"notes": ["Another state ties with parallel spins, which are shown by convention.", "The lowest orders that were compared lie within 1 meV per magnetic atom of each other, so in this method the crystal would order only below about 10 K, if at all, unless other pairs of spins couple more strongly.", "Through its 10 Cl, Ba shares faces with 2 Gd, edges with 6 Ba and 3 Gd, and corners with 2 Ba and 2 Gd. Through its 8 Cl, Gd shares faces with 2 Ba, edges with 3 Ba and 2 Gd, and corners with 2 Ba and 2 Gd.", "The relaxed crystal is itself among the listed phases, one from the Materials Project, and the Materials Project or the COD lists a sample in its space group.", "The magnetic order is undecided, since the lowest states are too close to rank with confidence.", "The band gap runs from the top of the valence bands at Γ in the majority spin to the bottom of the conduction bands at the zone-boundary point k = (0.5, 0.5, 0) in the other. The least direct gap within one spin lies at Γ. Here k is in the reciprocal axes of the conventional cell."]}, "run_times": {"relaxation_and_ground_state": ["r²SCAN+rVV10 single point, 15 runs (spin-polarised): from 6 s (14 atoms, 36 k-points, light settings) to 35 s (28 atoms, 72 k-points) on 16 vCPUs (AMD EPYC), summing to 2.8 min.", "r²SCAN+rVV10 relaxation (14 atoms, 36 k-points, spin-polarised, 5 steps): 10 s on 16 vCPUs (AMD EPYC).", "r²SCAN+rVV10 single point with band energies, 2 runs (14 atoms, 144 k-points, spin-polarised): 20 s (bands at 27 k-points) and 22 s (bands at 85 k-points) on 16 vCPUs (AMD EPYC).", "Together these used 58 vCPU-minutes."]}}